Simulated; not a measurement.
{"formula": "MgTaRhIr", "space_group": "I-4m2", "property": "optical response and colour of a metal", "method": {"name": "r²SCAN", "program": "dft", "known_error": "In our tests on 21 metals, its reflectance near 633 nm missed the measured one by 4 percentage points in the median, but by 19 to 28 in copper, TiN and AuAl₂, and in an earlier test by 38 in VN."}, "notes": ["The spectrum is that of independent particles, without local fields or spin–orbit coupling. The free electrons' damping isn't calculated, but taken as 0.1 eV. The transitions between bands are smeared by 0.1 eV, and their lifetimes, which would smooth peaks and dips, are left out.", "A reflectance is a flat surface's at normal incidence, and the colour is that of its mirror reflection in daylight. They and ε are means over polarisations. The film is free-standing and has that mean ε, and the sunlight is AM1.5G. The sphere is far smaller than the wavelength, and a value for a range is a mean over photon energy. The dip is the lowest clear local minimum from 390 to 750 nm, and its place is only rough.", "The lowest plasmon is taken as the first energy at which ε₁ rises through zero with an ε₂ under 2, or under 5 if that zero is sharp. The strongest peak of energy loss can lie far higher. Over 8 eV ε₁ often grazes zero, so the plasmon can be many eV wide, and another zero could have counted. Its energy hasn't been tested against measurement."], "caution": "Some of these results are doubtful; see the notes after them.", "structure": {"cell": {"a": 4.239, "c": 6.81}, "sites": [["Mg", "2a", 0, 0, 0], ["Ta", "2b", 0, 0, 0.5], ["Rh", "2c", 0, 0.5, 0.25], ["Ir", "2d", 0, 0.5, 0.75]], "relaxed_in": "r²SCAN", "starting_structure": "a calculated one from the Open Quantum Materials Database"}, "values": {"unscreened_plasma_energy_of_free_electrons_eV": 4.64, "least_unscreened_plasma_energy_over_polarisations_eV": 1.59, "polarisation_of_plasmon_and_onset": "along c", "lowest_plasmon_eV": 17.88, "interband_onset_eV": null, "reflectance_percent": {"450 nm": 47, "550 nm": 49, "633 nm": 51, "650 nm": 51}, "permittivity_at_633_nm": {"ε1": 8.9, "ε2": 23}, "dip_in_reflectance": {"wavelength_nm": 420, "reflectance_percent": 46}, "interband_ε2": {"0.5 eV": 25, "0.75 eV": 25, "1 eV": 21, "1.25 eV": 19, "1.5 eV": 19, "2 eV": 23, "3 eV": 17, "5 eV": 12}, "colour_CIELAB": {"L*": 76, "a*": 0, "b*": 2, "C*": 2}, "sunlight_absorbed_by_an_opaque_piece_percent": 43, "daylight_through_a_10_nm_film_percent": 20, "width_of_hyperbolic_range_eV": 0.0, "absorption_of_a_small_sphere_in_water_um2_per_um3": {"400 to 700 nm": 11, "700 to 1350 nm": 4.6}, "mean_interband_ε2_from_800_to_2500_nm": 22}, "ground_state": {"method": "r²SCAN", "program": "dft", "energy_above_hull_meV_per_atom": 3, "magnetic_order": "none"}, "notes_on_the_results": {"notes": ["The free electrons' plasma energy is 4.64 eV (1.6 across c and 7.7 along c). The plasmon is given for light polarised along c, where the crystal conducts best. That polarisation's ε₁ first rises through zero at 1.95 eV, but with an ε₂ of 9.4 that is too damped to count as a plasmon. The lowest zero that is sharp, or has little loss, is the plasmon at 17.88 eV.", "Up to 8 eV, the mean ε₂ of the transitions between bands has local peaks of 23 at 1.9 eV and 21 at 3.3 eV. For light polarised along c, the ε₂ of the transitions between bands is already over 1 at 0.3 eV, the lowest energy that is looked at, so no onset is given. A clear window, in which it stays under 1 just above the plasmon, is looked for only where the plasmon lies under 5 eV.", "At 633 nm, by axis, ε is 13 + 30i across c and 0.08 + 9.4i along c. Depending on the polarisation, it reflects 56% across c and 41% along c, a contrast of 15 points.", "The absorption of a small sphere of it in water has no strong, clear peak between 0.5 and 5 eV, but rises to 45 μm² per μm³ by 5 eV. The sphere's plasmon needs ε₁ near −3.5 and a small ε₂.", "From 0.3 eV, the lowest energy that is looked at, to 1.95 eV, ε₁ is negative for one polarisation and positive for another, and that is the widest of several such stretches. But to count as hyperbolic it has to be larger in size than ε₂ in both, and no such range is 0.05 eV wide. Within that stretch it comes nearest at 0.50 eV, where ε is 33 + 35i across c and −208 + 55i along c.", "Its free electrons move almost only along one direction. Such a metal often opens a gap by a Peierls distortion, which needs a larger cell or less symmetry than the relaxation allows."]}, "run_times": {"this_property": ["r²SCAN single point with independent-particle optics (4 atoms, 10×10×10 k-mesh, 65 bands, k·p interpolation between the k-points): 49 s on 4 vCPUs (AMD EPYC)."]}}